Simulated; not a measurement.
{"formula": "ZnBeSe2", "space_group": "I-42d", "property": "point defect", "of": {"defect": "Zn on Se's site"}, "method": {"name": "DD-RSH-CAM supercell at one k-point, with the atoms held where r²SCAN left them after a search in PBEsol, and corrected for its size", "program": "VASP 6.6.1, with our DFT code for the band gap and the permittivities, and pydefect 0.10.1 for the correction", "known_error": "This sort of defect wasn't checked systematically, but donors' levels deeper than 0.1 eV were 0.4 eV from measured ones on average, and anion vacancies' 0.2 eV."}, "notes": ["Charges from +2 to −4 were calculated, in a supercell of 48 atoms whose images lie 10.1 Å apart. There, at one mean-value k-point, away from Γ, VASP relaxed 23 defect structures with PBEsol, and then, with r²SCAN, the best at each charge that the defect held. A relaxation stops, often at its first step in the second functional, once it is predicted to gain under 4 meV more in the first or 8 meV in the second, and that gain is counted. One that runs out of steps may have up to 50 meV left. The size correction (after Kumagai and Oba) uses a static permittivity of 8.6 to 8.7 by axis.", "Only the nearest neighbours are listed, so longer bonds may be left out.", "The remaining notes are on the crystal's structure and ground state.", "The gap in r²SCAN is typically 20 to 30% too narrow, by our tests."], "values": {"host_band_gap_eV": 4.04, "stable_charges": [2, 1, 0, -1, -2], "transition_levels": [{"charges": "+2/+1", "above_valence_band_eV": 1.95, "below_conduction_band_eV": 2.09}, {"charges": "+1/0", "above_valence_band_eV": 2.36, "below_conduction_band_eV": 1.68}, {"charges": "0/-1", "above_valence_band_eV": 2.9, "below_conduction_band_eV": 1.14}, {"charges": "-1/-2", "above_valence_band_eV": 3.69, "below_conduction_band_eV": 0.35}]}, "structure": {"cell": {"a": 5.434, "c": 10.711}, "sites": [["Zn", "4a", 0, 0, 0], ["Be", "4b", 0, 0, 0.5], ["Se", "8d", 0.2815, 0.25, 0.125]], "relaxed_in": "r²SCAN", "starting_structure": "a calculated one, made by putting other elements into a structure from the Materials Project or the Crystallography Open Database and relaxing it with the learned potential PET-OMat"}, "ground_state": {"method": "r²SCAN", "program": "our DFT code", "energy_above_hull_meV_per_atom": 10, "magnetic_order": "none"}, "notes_on_the_results": {"notes": ["VASP then ran DD-RSH-CAM on seven of the defect's structures and on the perfect cell, with the atoms held. Those are the states that were stable in r²SCAN or might become so, and the hybrid hasn't tested any other charge. The valence-band top is the perfect cell's highest level, moved by r²SCAN's step from its k-point to the true top, and the gap of 4.0 eV is DD-RSH-CAM's by our DFT code. DD-RSH-CAM's share of exact exchange falls from 100% at short range to 17% at long range, which is the inverse of the crystal's electronic permittivity, and is half way between at 0.4 Å.", "As the Fermi level rises through the gap, the defect's charge goes from +2 to +1, then 0, then −1, then −2. (+2/+1) lies 1.95 eV above the valence-band top and 2.09 eV below the conduction-band bottom. (+1/0) lies 2.36 eV above the valence-band top and 1.68 eV below the conduction-band bottom. (0/−1) lies 2.90 eV above the valence-band top and 1.14 eV below the conduction-band bottom. (−1/−2) lies 3.69 eV above the valence-band top and 0.35 eV below the conduction-band bottom.", "Counting from the valence-band top, the study from r²SCAN's energies, in HSE06's gap of 3.6 eV, has (+2/+1) at 1.41 eV; (+1/0) at 1.81 eV; (0/−1) at 2.44 eV; (−1/−2) at 3.19 eV. That puts (+2/+1) 2.20 eV, (+1/0) 1.80 eV, (0/−1) 1.17 eV and (−1/−2) 0.42 eV below HSE06's conduction-band bottom.", "At a charge of −2, it has 2 Be at 2.12 to 2.32 Å and 2 Zn at 2.29 to 2.42 Å, where Se had 2 Be at 2.25 Å and 2 Zn at 2.45 Å, and lies 0.7 Å off the site, and one Zn atom has moved 1.5 Å off its site. At a charge of −1, with one unpaired electron and 78% of the atoms' spin on one Zn and two Be, it has 2 Be at 2.21 to 2.25 Å and 2 Zn at 2.50 to 2.52 Å, where Se had 2 Be at 2.25 Å and 2 Zn at 2.45 Å, and lies 0.4 Å off the site, and 2 Zn atoms have moved 0.6 to 0.8 Å off their sites. At a charge of 0, it has 2 Be at 2.24 to 2.53 Å and 2 Zn at 2.48 to 2.52 Å, where Se had 2 Be at 2.25 Å and 2 Zn at 2.45 Å, and lies 0.3 Å off the site, and one Zn atom has moved 0.8 Å off its site. At a charge of +1, with one unpaired electron and 70% of the atoms' spin on two Zn and one Be, it has 2 Be at 2.40 to 2.92 Å and 2 Zn at 2.44 to 2.64 Å, where Se had 2 Be at 2.25 Å and 2 Zn at 2.45 Å, and lies 0.3 Å off the site. At a charge of +2, it has 2 Be at 2.66 to 2.80 Å and 2 Zn at 2.76 Å, where Se had 2 Be at 2.25 Å and 2 Zn at 2.45 Å."]}, "run_times": {"this_property": ["Our DFT code, r²SCAN DFPT permittivity and Born charges with their ground state (8 atoms, 75 k-points, further k-points of its own for the field's response): 22 s on 4 vCPUs (AMD EPYC).", "Our DFT code, RPA@r²SCAN dielectric matrix at one q-point with its ground state (8 atoms, 4 k-points, 660 empty bands, 150 eV screening cutoff): 8 s on 16 vCPUs (AMD EPYC).", "Our DFT code, DD-RSH-CAM single point (8 atoms, 32 k-points): 19 s on 16 vCPUs (AMD EPYC).", "Our DFT code, DD-RSH-CAM's screened stand-in single point with band energies (8 atoms, 32 k-points, bands at 1 k-point): 32 s on 16 vCPUs (AMD EPYC).", "Our DFT code, r²SCAN single point (8 atoms, 75 k-points): 7 s on 4 vCPUs (AMD EPYC).", "Our DFT code, HSE06 single point with band energies (8 atoms, 32 k-points, bands at 1 k-point): 26 s on 16 vCPUs (AMD EPYC).", "Our DFT code, r²SCAN single point with band energies (8 atoms, 147 k-points, bands at 4 k-points): 8 s on 4 vCPUs (AMD EPYC).", "Our DFT code, r²SCAN DFPT Γ-point phonons, permittivity and Born charges with their ground state (8 atoms, 75 k-points, further k-points of its own for the field's response): 17 s on 16 vCPUs (AMD EPYC).", "pydefect, finite-size charge corrections, 36 runs: 2 to 5 s each on 4 vCPUs, summing to 89 s.", "Its runs, timed or not, include those on the perfect crystal, and the semilocal search for the defect's structures."]}}